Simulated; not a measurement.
{"formula": "La2PdPt2", "space_group": "Immm", "property": "electric field gradients and quadrupole couplings", "method": {"name": "r²SCAN", "program": "our DFT code", "known_error": "These runs use's own PAW data, which differ from the ground state's."}, "notes": ["The gradients are for atoms at rest. Vzz is the tensor's principal value of largest size. A coupling is the size of eQVzz/h, for the isotope's tabulated quadrupole moment Q (Stone, IAEA, INDC(NDS)-0833, 2021).", "Spin–orbit coupling is left out, which can move the gradients at and beside Pt. In our tests it moved some heavy elements' by next to nothing, and Bi's in Bi₂Se₃ by over half.", "We haven't compared a gradient at Pt with measurement, so the known error doesn't cover it."], "caution": "Some of these results are doubtful; see the notes after them.", "structure": {"cell": {"a": 4.169, "b": 6.813, "c": 8.132}, "sites": [["La", "4i", 0, 0, 0.2747], ["Pd", "2b", 0, 0.5, 0.5], ["Pt", "4g", 0, 0.2972, 0]], "relaxed_in": "r²SCAN", "starting_structure": "a calculated one from the Alexandria database"}, "values": {"sites": {"La": {"Vzz_1e21_V_per_m2": -8.15, "asymmetry": 0.63, "isotope": "139La", "quadrupole_coupling_size_MHz": 40.6, "highest_NQR_line_MHz": 8.34}, "Pd": {"Vzz_1e21_V_per_m2": 15.8, "asymmetry": 0.65, "isotope": "105Pd", "quadrupole_coupling_size_MHz": 251, "highest_NQR_line_MHz": 70.5}, "Pt": {"Vzz_1e21_V_per_m2": 38.2, "asymmetry": 0.39, "Vzz_axis": "along c"}}}, "ground_state": {"method": "r²SCAN", "program": "our DFT code", "energy_above_hull_meV_per_atom": 35, "magnetic_order": "none"}, "notes_on_the_results": {"notes": ["By Löwdin's projections in our DFT code, Pt's d orbitals hold 9.04 electrons, and dxy + dx²−y² − (dxz + dyz)/2 − dz² is +0.04, with z along the axis of Vzz. These counts move charge from anions to cations, so they compare only between sites with like neighbours, and to about 0.03 electron. A positive imbalance makes Vzz more positive, but uneven p orbitals, which aren't counted, often outweigh it.", "The gradient at Pd and Pt is what is left of large parts that cancel. In our repeats of gradients over 0.3 × 10²¹ V/m² that passed our other checks, our DFT code's and VASP's sizes differed by over a quarter at 3 of 36 sites of Pd.", "At La and Pd, a coarser mesh of k-points may change the gradient by up to a quarter, or by 0.04 × 10²¹ V/m² where it is small."]}, "run_times": {"this_property": ["Our DFT code, r²SCAN single point with electric field gradients (5 atoms, 3,600 k-points): 66 s on 4 vCPUs (Intel Xeon).", "Our DFT code, r²SCAN single point with electric field gradients on a coarser k-mesh as a check (5 atoms, 1,728 k-points): 28 s on 4 vCPUs (Intel Xeon).", "Our DFT code, r²SCAN single point (5 atoms, 768 k-points): 25 s on 4 vCPUs (AMD EPYC).", "Together these used 7.9 vCPU-minutes."]}}